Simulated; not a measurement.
{"title": "A matched pair for the selective deposition of Mo: MoO₂Cl₂, with BuSH as the inhibitor, on Mo(110) and on bare HfO₂", "precursor": "MoO₂Cl₂ [dichlorodioxomolybdenum]", "inhibitor": "BuSH [butanethiol]", "co-reactant": "H₂ [hydrogen]", "series": ["Selective deposition: MoO₂Cl₂ [dichlorodioxomolybdenum], after BuSH [butanethiol], on two surfaces. The first is bare Mo(110), and the second is each member in turn"], "method": "Plane-wave PAW DFT, on periodic slabs. Learned potentials quenched any glass and proposed the poses and paths, and r²SCAN+rVV10 refined the lowest, so it gives the structures, bond lengths and charges. The other functionals' energies are single points on those structures, with hybrids only where the slab has a gap. A lower pose or path may exist, and only a few sorts of first reaction were searched. On a layer those were up to three sorts at what is left of the surface, and one attack on the inhibitor.", "known_errors": "Such calculations failed our test of whether they predict a measured selectivity. A kinetic rule, which we fixed beforehand, turned their energies into a call of growth on one surface, on the other, or with no selectivity. It was right for 22 of 50 published cases (44%), where always saying “no selectivity” is right for 25. Of the 25 selective cases it got 6 and had 3 backwards, and it called 9 of the other 25 selective. Where all the functionals agreed it was right for 19 of 38. On 24 further cases it got 11, as does that same guess. This tests the slabs, the energies and that rule together, and says nothing of any one energy's accuracy. The simpler comparisons of rates that are given here weren't tested themselves, and neither they nor the methods' agreement should be read as a forecast of whether or where a film grows. Each surface is one small, ideal patch, which is taken to stay as it is. A rate is that of the most reactive site that was found, however scarce, so a face with few such sites can seem as reactive as one with many. Steps, grain boundaries, dirt, later reactions, the precursor's decomposition in the gas and the growth of nuclei are left out, so a ratio of first steps' rates isn't a film's selectivity. This method's transition states missed our check against measurements: r²SCAN+rVV10 put 18 of 19, mostly of small molecules on silicon and metals, lower against the gas than experiments do, and was off by 0.38 eV on average (76% of their mean size, or 3.7 decades in a rate at 250 °C), and rev-vdW-DF2 by 0.30 eV (59%). A second check judged r²SCAN+rVV10's mean errors by pass marks that we fixed beforehand. Its measurements are mostly of small molecules, and its desorptions mostly of weakly bound ones, near 200 K. The 55 free-energy barriers to desorption from metals were 22% off, mostly too high, which passes, but is no better than guessing one value for all (rev-vdW-DF2 was 30% off, mostly too low, and misses). Without Au and Ag r²SCAN+rVV10's error is 32%, which would miss. The 31 on bare oxides and graphite were 18% off, which passes (rev-vdW-DF2 was 29% off, and misses). The 20 prefactors of desorption were 1.5 decades off, mostly too high, which only just passes, but is no better than guessing one value for all. The 16 free-energy barriers to a first reaction on metals were 26% off, mostly too low, which misses (rev-vdW-DF2 was 26% off, mostly too low, and misses). The 14 free-energy barriers to a layer's decomposition on metals were 51% off, mostly too high, which misses, and is no better than guessing one value for all (rev-vdW-DF2 was 50% off, and misses). The worst was four times too high, in a perfect layer that left its fragments no free site, and 3 more layers gave no value. The 10 chances that a precursor reacts at a collision were 4.2 decades off, too high in 8, which misses, and is no better than guessing one value for all (rev-vdW-DF2 was 4.0 decades off, too high in 8, and misses). About half of those references are our estimates from the dose that saturates a face, whereas the calculation is for its best site. The 12 chances that H₂ or CH₄ reacts at a collision with a metal were 1.6 decades off, too high in 12, which passes (rev-vdW-DF2 was 1.0 decades off, too high in 10, and passes). The 43 full layers' densities were 27% off, which misses. On metals the outcome was right for 42 of 43 molecules that react on heating, and 18 of 27 that leave whole, which misses. Another 5 of its slowest cases hadn't ended. No rate was checked for a precursor of Mo, Ru or Hf, on a native oxide, or for any precursor on a layer.", "definitions": "Energies are electronic ones, in eV, with no zero-point term. A binding energy, a top and a reaction energy count from the surface and the molecule apart, and are negative where they lie lower. A reaction's top is its highest saddle, or what stands in for one, and its products may lie higher still. Its barrier is that top above the whole molecule's bound state, as it's given. No barrier was searched between that state and the gas or a path's start, so the desorption barrier is taken as the binding's size. A reaction's values are those of the site where its path was followed, and its product may lie lower at another. A table of the fastest reaction's rates takes each method's own fastest at each temperature. But on a layer each reaction's way in from the gas was followed too, and gives the top where it's the harder step. A layer's loss counts from the intact layer, with any co-reactant apart. It's that of one of the better-held molecules, so a weaker one may go sooner, and the last ones later. A method that has no value for it is given r²SCAN+rVV10's in the fates. Those and the uptakes are a freshly dosed layer's, before any co-reactant. A star marks what is bound to the surface, and ·H a molecule or ligand that has taken up a hydrogen.", "rates": {"about": "Rates are by transition-state theory, from each named method's energies on r²SCAN+rVV10's structures, with a value for each temperature. The spread is the range of the methods' logarithms. rev-vdW-DF2 and optB88-vdW are close kin, so their agreement shows little. Gases are ideal, with their translation, rigid rotation, symmetry number and spin. Calculated vibrations are r²SCAN+rVV10's harmonic ones, of the whole molecule and of the surface's light atoms that it engages. A small imaginary one counts as real, and any under 50 cm⁻¹ is raised to that. Vibrations from the clean face are r²SCAN+rVV10's harmonic ones for the same sort of state without the inhibitor, so they leave out any entropy that crowding takes. Estimated vibrations come from a rule of ours, which turns a gas's rigid motions into soft vibrations and is fitted to calculated ones, so their prefactors are only typical ones. On 919 calculated states, most of them outside that fit, it misses the free energy's thermal part by 12% on average (about 13-fold in a rate at 280 °C), and by far more with bulky ligands, so it's shifted to match a like calculated state where there is one. Every site is taken to cover 0.2 nm², to match the calculated one, to ignore its neighbours and to trap each molecule that strikes it while it's empty. Desorption follows from that by detailed balance. “At once” marks a constant over kT/h, about 10¹³ s⁻¹, where this theory fails and no spread is given. A reaction's rate is how fast an unreacted site is converted for good, if that were its only reaction. A product can fall back until its by-product leaves, or until a further step uses it up, which is assumed to take a second. Only the time that a site spends unreacted is counted, unless a reaction's note says otherwise, so a rate can exceed that step's. A reaction with no barrier, whose product lies below the bound molecule, is taken straight from the gas, with no wait as that molecule, so its rate is an upper limit. A layer's group that leaves as a molecule counts as lost only once it's in the gas. An H atom that splits off an arriving molecule on a metal is assumed not to return. The rate includes the wait for a molecule, so it can't exceed the collisions, and methods that all reach that limit may still differ on the barrier. Tunnelling, other conformers and a weakly bound molecule's free gliding are left out, so the spread isn't the whole error. These are single steps on an ideal face, and not rates of growth.", "celsius": [250, 400, 550], "pressures_Pa": {"precursor": 10, "inhibitor": 100, "co-reactant": 100}}, "surfaces": {"Mo(110)": {"is": "bare Mo(110)", "work_function_eV": {"r²SCAN+rVV10": 4.74}}, "bare HfO₂": {"is": "bare amorphous HfO₂", "note": "This is one patch of 1.2 nm² of one glass, whose sites differ from each other and from other patches'.", "slab's_band_edges_from_the_vacuum_eV": {"r²SCAN+rVV10": {"highest_filled": -7.09, "lowest_empty": -2.8}, "HSE06-D3(BJ)": {"highest_filled": -7.79, "lowest_empty": -2.43}}}}, "precursor_on_the_clean_surfaces": {"Mo(110)": {"cell": "1.12 nm², 64 atoms before the gas, 3×3 k-points and 540 eV", "doubts": ["Some of these results are doubtful; see the notes after them."], "whole_molecule": {"held_by": "4 bonds between its Mo and the face's Mo, 4 bonds between its O and the face's Mo and 5 bonds between its Cl and the face's Mo", "shortest_distances_Å": {"its Mo to the face's Mo": 2.39, "its O to the face's Mo": 1.91, "its Cl to the face's Mo": 2.51}, "its_most_stretched_bond": "Mo–Cl, by 27%", "bader_charge_of_the_bound_molecule_e": -2.42, "binding_energy_eV": {"r²SCAN+rVV10": -5.06, "rev-vdW-DF2": -4.54, "optB88-vdW": -4.52, "spread": "0.54 eV (11%)"}, "vibrations": "calculated", "desorption": {"log10_prefactor_per_second_at_400_C": 17.6, "log10_rate_constant_per_second": {"r²SCAN+rVV10": [-30.1, -19.5, -12.7], "rev-vdW-DF2": [-25.1, -15.5, -9.5], "optB88-vdW": [-24.9, -15.4, -9.4], "spread": [5.2, 4.1, 3.3]}}}, "fastest_reaction_by_r²SCAN+rVV10_at_400_C": {"equation": "MoO₂Cl₂ → MoO₂Cl* + Cl*", "doubts": ["Some of these results are doubtful; see the notes after them."], "sort": "scission of its Mo–Cl bond", "bader_charge_of_the_gas's_atoms_at_its_end_e": -2.71, "reaction_energy_eV": {"r²SCAN+rVV10": -5.98, "rev-vdW-DF2": -5.35, "optB88-vdW": -5.3, "spread": "0.68 eV (11%)"}, "vibrations": "calculated", "notes_on_the_results": {"doubts": ["No barrier was found on the path to its product, so its rate is an upper limit.", "Its reaction energy is that of a lower form of the product, to which no way was calculated."]}}, "other_reactions": [{"equation": "MoO₂Cl₂ → MoOCl* + O* + Cl*, in which further bonds part too", "doubts": ["Some of these results are doubtful; see the notes after them."], "r²SCAN+rVV10": {"reaction_energy_eV": -6.15}, "notes_on_the_results": {"doubts": ["Another proposed path, which might be lower, came to nothing in DFT.", "One of its bonds parts where no saddle was located, so its saddle is that of another stage.", "Bonds other than its own changed too, and the energies include that."]}}], "notes_on_the_results": {"doubts": ["The bound molecule has a bond far longer than in the gas (Mo–Cl, by 27%), so it's only loosely called whole.", "The single point of the bound molecule has a force of 0.18 eV/Å, where the run that made its structure had 0.02. That run had no spin, and the single point has moments."]}}, "bare HfO₂": {"whole_molecule": {"held_by": "1 bond between its Mo and the face's O, 1 bond between its O and the face's Hf and 1 bond between its Cl and the face's Hf", "shortest_distances_Å": {"its Mo to the face's O": 1.87, "its O to the face's Hf": 2.09, "its Cl to the face's Hf": 2.61}, "its_most_stretched_bond": "Mo–Cl, by 15%", "bader_charge_of_the_bound_molecule_e": -0.23, "binding_energy_eV": {"r²SCAN+rVV10": -3.08, "rev-vdW-DF2": -2.62, "optB88-vdW": -2.8, "HSE06-D3(BJ)": -3.23, "ωB97M-V": -3.08, "spread": "0.61 eV (20%)"}, "vibrations": "calculated", "desorption": {"log10_prefactor_per_second_at_400_C": 17.7, "log10_rate_constant_per_second": {"r²SCAN+rVV10": [-10.6, -4.3, -0.3], "rev-vdW-DF2": [-6.2, -0.9, 2.5], "optB88-vdW": [-7.9, -2.2, 1.4], "HSE06-D3(BJ)": [-12.0, -5.4, -1.2], "ωB97M-V": [-10.6, -4.3, -0.3], "spread": [5.8, 4.5, 3.7]}}}, "fastest_reaction_by_r²SCAN+rVV10_at_400_C": {"equation": "MoO₂Cl₂ → MoO₂Cl* + Cl*", "doubts": ["Some of these results are doubtful; see the notes after them."], "sort": "scission of its Mo–Cl bond", "bader_charge_of_the_gas's_atoms_at_its_end_e": -0.29, "reaction_energy_eV": {"r²SCAN+rVV10": -2.87, "rev-vdW-DF2": -2.39, "optB88-vdW": -2.56, "HSE06-D3(BJ)": -3.0, "ωB97M-V": -2.92, "spread": "0.61 eV (21%)"}, "vibrations": "calculated", "notes_on_the_results": {"doubts": ["No barrier was found on the path to its product. By r²SCAN+rVV10 at 400 °C its product mostly falls back, so its rate rests on the assumed further step, and would be higher if that is quicker."]}}}}, "inhibitor_on_the_clean_surfaces": {"Mo(110)": {"cell": "1.12 nm², 64 atoms before the gas, 3×3 k-points and 510 eV", "whole_molecule": {"held_by": "2 bonds between its S and the face's Mo", "shortest_distances_Å": {"its S to the face's Mo": 2.42}, "bader_charge_of_the_bound_molecule_e": -0.24, "binding_energy_eV": {"r²SCAN+rVV10": -2.05, "rev-vdW-DF2": -1.85, "optB88-vdW": -1.84, "spread": "0.21 eV (10%)"}, "vibrations": "calculated", "desorption": {"log10_prefactor_per_second_at_400_C": 17.8, "log10_rate_constant_per_second": {"r²SCAN+rVV10": [-0.9, 3.3, 5.9], "rev-vdW-DF2": [1.0, 4.8, 7.1], "optB88-vdW": [1.1, 4.9, 7.2], "spread": [2.0, 1.3]}}}, "fastest_reaction_by_r²SCAN+rVV10_at_400_C": {"equation": "BuSH → C₄H₉S* + H*", "sort": "a reaction in which its S–H bond parts", "lengths_at_its_top_Å": {"S–H, parting": 1.41}, "bader_charge_of_the_gas's_atoms_at_its_end_e": -1.1, "reaction_energy_eV": {"r²SCAN+rVV10": -3.77, "rev-vdW-DF2": -3.44}, "vibrations": "calculated and estimated", "log10_prefactor_per_second_at_400_C": 12.4}, "other_reactions": [{"equation": "BuSH → SBu* + H*, by S–H scission", "r²SCAN+rVV10": {"reaction_energy_eV": -3.78}}, {"equation": "BuSH → C₄H₉S* + H*, by C–H scission", "r²SCAN+rVV10": {"reaction_energy_eV": -2.39}}]}, "bare HfO₂": {"whole_molecule": {"held_by": "1 bond between its S and the face's Hf and 1 hydrogen bond between its H and the face's O", "shortest_distances_Å": {"its S to the face's Hf": 2.67, "its H to the face's O": 1.8}, "its_most_stretched_bond": "S–H, by 4%", "bader_charge_of_the_bound_molecule_e": 0.07, "binding_energy_eV": {"r²SCAN+rVV10": -1.7, "rev-vdW-DF2": -1.48, "optB88-vdW": -1.66, "HSE06-D3(BJ)": -1.81, "ωB97M-V": -1.67, "spread": "0.33 eV (19%)"}, "vibrations": "calculated", "desorption": {"log10_prefactor_per_second_at_400_C": 18.0, "log10_rate_constant_per_second": {"r²SCAN+rVV10": [2.7, 6.2, 8.3], "rev-vdW-DF2": [5.0, 7.9, 9.7], "optB88-vdW": [3.2, 6.5, 8.6], "HSE06-D3(BJ)": [1.7, 5.4, 7.6], "ωB97M-V": [3.1, 6.4, 8.5], "spread": [3.3, 2.5, 2.1]}}}, "fastest_reaction_by_r²SCAN+rVV10_at_400_C": {"equation": "BuSH → SBu* + H*, by S–H scission", "doubts": ["Some of these results are doubtful; see the notes after them."], "sort": "scission of its S–H bond", "bader_charge_of_the_gas's_atoms_at_its_end_e": 0.04, "reaction_energy_eV": {"r²SCAN+rVV10": -2.28, "rev-vdW-DF2": -1.95, "optB88-vdW": -2.11, "HSE06-D3(BJ)": -2.47, "ωB97M-V": -2.32, "spread": "0.52 eV (23%)"}, "vibrations": "calculated", "notes_on_the_results": {"doubts": ["No barrier was found on the path to its product. By r²SCAN+rVV10 at 400 °C its product mostly falls back, so its rate rests on the assumed further step, and would be higher if that is quicker.", "Its reaction energy is that of a lower form of the product, to which no way was calculated."]}}}}, "inhibitor_layers": {"Mo(110)": {"form": "a layer of C₄H₉S from BuSH, held by S–Mo bonds (BuSH → C₄H₉S* + ½ H₂)", "molecules_in_the_cell": 9, "molecules_per_nm2": 5.9, "height_Å": 7.8, "bonds_to_the_face": {"S–Mo": {"for_each_molecule": 3.0, "mean_Å": 2.52}}, "share_of_the_face_hidden_from_above": 1.0, "widest_opening_from_above_Å": 0.0, "widest_opening_with_one_missing_Å": 0.5, "energy_of_adding_the_first_eV": {"r²SCAN+rVV10": -3.02, "rev-vdW-DF2": -2.81, "optB88-vdW": -2.8, "spread": "0.22 eV (7%)"}, "loss_by_heat": {"equation": "C₄H₉S* → C₄H₉* + S*", "doubts": ["Some of these results are doubtful; see the notes after them."], "reaction_energy_eV": {"r²SCAN+rVV10": -0.21, "rev-vdW-DF2": -0.24, "optB88-vdW": -0.14, "spread": "0.10 eV (48%)"}, "vibrations": "calculated and estimated", "notes_on_the_results": {"doubts": ["By r²SCAN+rVV10 at 400 °C its product mostly falls back, so its rate of crossing is an upper limit on its decomposing by this path.", "In C₄H₉S* → C₄H₉* + S* nothing was followed to the gas. Its products were reached by no joined path, and may still lie far above their lowest places. So the molecule may decompose nearly as fast as it crosses that top.", "Its reaction energy is that of a lower form of the product, to which no way was calculated.", "The layer is crowded, in that its weakest molecule gains 0.7 eV less than a lone one in r²SCAN+rVV10. Any one molecule's loss can relieve that, so a fast loss may only thin the layer."]}}, "loss_by_H₂": {"equation": "C₄H₉S* + H₂ → BuSH + H*", "doubts": ["Some of these results are doubtful; see the notes after them."], "reaction_energy_with_the_by_product_in_the_gas_eV": {"r²SCAN+rVV10": 1.88, "rev-vdW-DF2": 1.78, "optB88-vdW": 2.0, "spread": "0.22 eV (12%)"}, "vibrations": "calculated", "log10_rate_per_molecule_per_second": {"r²SCAN+rVV10": [-10.2, -4.6, -2.1], "rev-vdW-DF2": [-7.8, -3.8], "optB88-vdW": [-9.7, -5.4, -2.9]}, "notes_on_the_results": {"doubts": ["Its saddle is that of one stage of the reaction, and wasn't joined to the reactants and the product, so a higher one may lie on the way.", "The saddle relaxes back to a split H₂, whose energy is known only in r²SCAN+rVV10. The other methods' rates shift that by their median difference in 35 like losses on this face.", "This is of H₂'s binding. No bound state of the whole molecule was found.", "The layer is crowded, in that its weakest molecule gains 0.7 eV less than a lone one in r²SCAN+rVV10. Any one molecule's loss can relieve that, so a fast loss may only thin the layer."]}}}, "bare HfO₂": {"form": "a layer of C₄H₉S and H from BuSH, held by S–Hf bonds (BuSH → C₄H₉S* + H*)", "doubts": ["Some of these results are doubtful; see the notes after them."], "molecules_in_the_cell": 1, "molecules_per_nm2": 0.8, "bonds_to_the_face": {"S–Hf": {"for_each_molecule": 1.0, "mean_Å": 2.49}}, "share_of_the_face_hidden_from_above": 0.33, "widest_opening_from_above_Å": 7.6, "face's_protons_left_in_the_cell": {"O–H": 1}, "energy_of_adding_the_first_eV": {"r²SCAN+rVV10": -2.28, "rev-vdW-DF2": -1.95, "optB88-vdW": -2.11, "HSE06-D3(BJ)": -2.47, "ωB97M-V": -2.32, "spread": "0.52 eV (23%)"}, "loss_by_heat": {"equation": "C₄H₉S* → C₄H₈ + S* + H*", "reaction_energy_with_the_by_product_in_the_gas_eV": {"r²SCAN+rVV10": 1.32, "rev-vdW-DF2": 1.25, "optB88-vdW": 1.36, "HSE06-D3(BJ)": 1.41, "ωB97M-V": 1.25, "spread": "0.16 eV (12%)"}, "vibrations": "calculated"}, "notes_on_the_results": {"doubts": ["The layer that we call full hides 33% of the face, not counting the face's own groups, and has an opening 7.6 Å wide. One more molecule can be added, and only our criterion on its energy stops the layer there."]}}}, "precursor_on_a_full_layer": {"bare HfO₂": {"note": "These take the layer as given, though r²SCAN+rVV10 doesn't show it to stay at 400 or 550 °C.", "whole_molecule": {"held_by": "bonding of its Mo to the face's O, bonding of its O to the face's Hf and bonding of its Cl to the face's Hf", "shortest_distances_Å": {"its Cl to the face's Hf": 2.77, "its O to the face's Hf": 2.13, "its Mo to the face's O": 1.95}, "height_of_its_Mo_above_the_undisturbed_layer's_highest_heavy_atom_Å": -0.5, "bader_charge_of_the_bound_molecule_e": -0.2, "binding_energy_eV": {"r²SCAN+rVV10": -2.51, "rev-vdW-DF2": -2.09, "optB88-vdW": -2.28, "HSE06-D3(BJ)": -2.63, "spread": "0.54 eV (22%)"}, "vibrations": "estimated", "desorption": {"log10_prefactor_per_second_at_400_C": 18.6, "log10_rate_constant_per_second": {"r²SCAN+rVV10": [-4.8, 0.4, 3.7], "rev-vdW-DF2": [-0.7, 3.6, 6.3], "optB88-vdW": [-2.6, 2.2, 5.1], "HSE06-D3(BJ)": [-6.0, -0.5, 3.0], "spread": [5.3, 4.1, 3.3]}}}, "fastest_reaction_by_r²SCAN+rVV10_at_400_C": {"equation": "[C₄H₉S]* + MoO₂Cl₂ → Cl* + [C₄H₉S]MoO₂Cl, where the inhibitor's group is in square brackets", "doubts": ["Some of these results are doubtful; see the notes after them."], "sort": "an attack at the S that anchors the inhibitor, with a ligand going to the face's Hf", "lengths_at_its_top_Å": {"Mo–Cl, parting": 3.39, "Mo–S, forming": 2.28, "Cl–Hf, forming": 2.48}, "reaction_energy_with_the_by_product_in_the_gas_eV": {"r²SCAN+rVV10": -0.28, "rev-vdW-DF2": -0.32, "optB88-vdW": -0.22, "HSE06-D3(BJ)": -0.18, "spread": "0.14 eV (50%)"}, "vibrations": "calculated and estimated", "log10_prefactor_per_second_at_400_C": 13.2, "notes_on_the_results": {"doubts": ["Its saddle wasn't followed down to the reactants and the products.", "Other bonds changed too, or an inhibitor was pushed up, and the energies include that."]}}, "other_reactions": [{"equation": "MoO₂Cl₂ → MoO₂Cl* + Cl*", "doubts": ["Some of these results are doubtful; see the notes after them."], "notes_on_the_results": {"doubts": ["At 400 °C its product mostly falls back.", "Its saddle is so flat that the precursor's and the reacting atoms' vibrations show no unstable mode, so it may be only a shoulder.", "Other bonds changed too, or an inhibitor was pushed up, and the energies include that."]}}]}}, "precursor_on_a_layer_with_one_molecule_missing": {"Mo(110)": {"note": "These take the layer as given, though r²SCAN+rVV10 doesn't show it to stay at 250 or 400 or 550 °C.", "cell": "1.54 nm², with 200 atoms in the slab and its layer, 2×2 k-points and a cutoff of 540 eV", "doubts": ["Some of these results are doubtful; see the notes after them."], "not_searched": ["The products of scission of its Mo–Cl bond didn't keep their bonds as DFT relaxed them."], "whole_molecule": {"held_by": "the charge that it has traded with the surface, with no bond or hydrogen bond, going by distances", "shortest_distances_Å": {"its Mo to an inhibitor's H": 3.21}, "height_of_its_Mo_above_the_undisturbed_layer's_highest_heavy_atom_Å": 1.0, "bader_charge_of_the_bound_molecule_e": -0.6, "binding_energy_eV": {"r²SCAN+rVV10": -1.08, "rev-vdW-DF2": -0.75, "optB88-vdW": -0.92, "spread": "0.33 eV (31%)"}, "vibrations": "estimated", "desorption": {"log10_prefactor_per_second_at_400_C": 16.4, "log10_rate_constant_per_second": {"r²SCAN+rVV10": [7.4, 9.4, 10.7], "rev-vdW-DF2": [10.6, 11.9, 12.7], "optB88-vdW": [8.9, 10.6, 11.6], "spread": [3.2, 2.5, 2.0]}}}, "notes_on_the_results": {"doubts": ["The whole precursor binds more strongly once it has entered between the inhibitors, which is listed as a reaction.", "The bound precursor is partly or wholly an ion, with no bond to the face or the layer. Such ions repel, so this binding holds only for about one to a cell, and doesn't show that they would fill the sites. No hybrid checked that transfer of charge, which semilocal functionals tend to overstate."]}}, "bare HfO₂": "The cell holds one molecule, so this is the clean surface."}, "comparison": {"about": "These are calculated steps on ideal slabs, and no forecast of whether or where a film grows, even where the methods agree. A rule that we built on such steps called 22 of 50 published cases of selective deposition rightly (44%), where always saying “no selectivity” gets 25. What follows comes from the same states as the rates above. The precursor's uptake is how often an empty site gains it for at least a second. Where the bound molecule stays that long, every collision is assumed to count, less any that a calculated saddle before that state turns back. Otherwise it's the collisions times the chance of its likeliest reaction that leaves its central atom there. It has a range where a product can fall back or carry that atom off, or where the whole molecule, if it ignored its neighbours, would fill most sites but leaves within a second, as the further step that uses that state up takes a second or no time. Where r²SCAN+rVV10 has a by-product leave within that second, its calculated exit is the further step, and gives no range. By our own criterion the inhibitor stays where a lone molecule takes the layer's form within 100 s at 100 Pa, and then can't return to the gas within a second. A form that loses an H to a metal, or an acidic one to a bare metallic nitride's N or a metal's adsorbed O (whose hop to the metal is assumed), stays instead unless it's over 0.2 eV uphill in free energy, with that H adsorbed or gone as H₂ at 0.1 Pa, and always where we lack the H's energy. The layer is then taken to be complete, unless heat removes one of its molecules, or takes one over the top of a scission on a metal (other than a β hydrogen's), within a second, which may only thin it, and the precursor then has no rate. Nor has it where a form that wouldn't last crosses such a top, or loses one of two fragments other than H, sooner than it returns to the gas. Otherwise, where no form stays the surface is taken to be clean, though a few molecules may still break there, and where only another form does, whose layer wasn't calculated, the precursor has no rate. A layer is full by our own cut-off on what a further molecule gains, and a missing molecule's site is as it was before the inhibitor came. Further bonds, cross-links and reactions of a molecule's leftover ligands are left out, and only a few sorts of loss were searched. A form that has given off a by-product is assumed not to return, though on a hydroxylated oxide it might, by taking a neighbouring OH's proton.", "the_inhibitor's_fate": {"Mo(110)": {"r²SCAN+rVV10": ["thins or decomposes", "thins or decomposes", "thins or decomposes"], "rev-vdW-DF2": ["thins or decomposes", "thins or decomposes", "thins or decomposes"], "optB88-vdW": ["thins or decomposes", "thins or decomposes", "thins or decomposes"]}, "bare HfO₂": {"r²SCAN+rVV10": ["stays", "doesn't stay", "doesn't stay but may change the face"], "rev-vdW-DF2": ["doesn't stay", "doesn't stay", "doesn't stay but may change the face"], "optB88-vdW": ["stays", "doesn't stay", "doesn't stay but may change the face"], "HSE06-D3(BJ)": ["stays", "doesn't stay", "doesn't stay"], "ωB97M-V": ["stays", "doesn't stay", "doesn't stay"]}}, "log10_of_the_precursor's_uptake_on_Mo(110)_over_that_on_bare HfO₂": {"without the inhibitor": {"r²SCAN+rVV10": [0.0, 0.0, 0.0], "rev-vdW-DF2": [0.0, 0.0, "0.0 to 3.3"], "optB88-vdW": [0.0, 0.0, "0.0 to 2.2"], "spread": [0.0, 0.0, 3.3]}}, "at_400_C": {"without the inhibitor": "By r²SCAN+rVV10, on Mo(110) the precursor binds by 5.1 eV and stays, and is assumed to be taken up at every collision, which is an upper limit, as any barrier on its way in is left out. On Mo(110) its bound state already has a bond far longer than in the gas, and so is partly reacted. On bare HfO₂ the precursor binds by 3.1 eV and stays, and is assumed to be taken up at every collision, which is an upper limit, as any barrier on its way in is left out. Its calculated uptake is within tenfold on the two by all 3 methods. It's over 1 s⁻¹ on both by all 3 methods."}}, "run_times": {"about": "Measured hours of all the calculations that this pair draws on, most of which other records share. A card is a GPU.", "programs": ["dft", "dft", "PET-MAD-S 1.6.0", "dft-python", "simple-dftd3 1.7"], "r²SCAN+rVV10": {"core_hours": 2035.14}, "rev-vdW-DF2": {"core_hours": 268.0}, "optB88-vdW": {"core_hours": 306.84}, "HSE06-D3(BJ)": {"core_hours": 105.38}, "ωB97M-V": {"core_hours": 235.01}, "searches, and other runs": {"core_hours": 749.68, "card_hours": 0.21}}}